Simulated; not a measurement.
{"fragment": "Al", "formula": "Al", "face": "NiAl(100)", "about": "Part of a network of reactions for the thermal atomic layer deposition of NiAl on itself. The slab was cut from the crystal at rev-vdW-DF2's lattice (a = 2.881 Å), and is 8.6 Å thick, with its lowest 57% of atoms held and Al outermost. In rev-vdW-DF2 its surface energy is 26% above that of the lowest face that was tried, (110), at chemical potentials midway between those of the film's equilibria with its two neighbouring solids. In rev-vdW-DF2's tests of this slab with Cl, CO and an adatom, a finer k-mesh than the energies' moved an energy of adsorption by up to 0.02 eV (1.4%), a wider cell (where the site was the same) by 0.007 eV (0.4%), and more held layers by 0.03 eV (1.9%), where the percentages are of those energies' mean size.", "method": "Plane-wave PAW DFT. rev-vdW-DF2 made the structures and vibrations, from starts that learned potentials proposed, and r²SCAN+rVV10, optB88-vdW and RPBE are single points on those structures. optB88-vdW is close kin to rev-vdW-DF2, so their agreement shows little, and RPBE has no dispersion, so it binds large fragments too weakly. A star marks what is adsorbed. Each fragment is alone in its cell on a clean face, where a film that grows is crowded and rough. Energies are electronic, with no zero-point energy unless they say so. The slab is Al48Ni36, with its lowest 48 atoms held, in a cell of 1.00 nm² by 22.5 Å, with a dipole correction. Its k-mesh is 2×2 shifted for structures and 3×3 shifted for energies, which are extrapolated from a Gaussian smearing of 0.2 eV. Each energy had a search for lower electronic states. rev-vdW-DF2's also tested for a magnet, and the other methods have spin only where it found one. Free molecules and solids were relaxed in rev-vdW-DF2 too, in cells and meshes of their own, and each method has one cutoff for them and the slab. Atoms count as bonded within 1.22 times the sum of their covalent radii plus 0.1 Å, and hollows of different stacking aren't told apart. Wavenumbers are with the slab held still, so by the reduced mass the stretch of a bond to one of its atoms is too low, by up to about half where that atom is much the lighter.", "search": "The learned potential PET-MAD relaxed 32 starts, which were made by docking it at random sites. Another learned potential relaxed 48 more starts. DFT relaxed 1 of the proposed structures.", "known_errors": ["Against 9 binding energies of H, O and small molecules on Ru, Rh and Ir, derived from measurements, the mean absolute error was 0.33 eV (29% of the mean size) in rev-vdW-DF2, 0.49 (43%) in r²SCAN+rVV10, 0.33 (29%) in optB88-vdW and 0.29 (25%) in RPBE. In rev-vdW-DF2, all of them were too strong. RPBE's error is mostly that of NH₃ and two alkanes, which it binds too weakly or not at all. In rev-vdW-DF2, 7 differences between them of over 0.2 eV (0.61 on average) were 25% off, and 100% had the right sign. So rev-vdW-DF2 missed our pass mark (0.2 eV and 25%, with differences under 50% off and 85% right in sign). Trends between faces are barely tested. No measured case had a halogen, a precursor or a large ligand, or was on Mo or a compound.", "A random 75 early fragments were searched again, about three times as hard and from another seed. In rev-vdW-DF2 that found a state over 0.1 eV lower (3% of a mean formation energy) in 6 of them, by at most 0.8 eV. The larger ones among them had had about 50 to 65 starts on PET-MAD, where later ones have 112."], "formation_energy_eV": {"reaction": "Al(solid) → Al*", "rev-vdW-DF2": -0.53, "r²SCAN+rVV10": -0.5, "optB88-vdW": -0.61, "RPBE": -0.49, "range": "0.12 eV, 23% of their mean size (0.11 eV without RPBE)", "signs": "agree"}, "in_rev-vdW-DF2": {"bonded": "Al to 4 Al", "bonds_to_the_slab_Å": {"Al1–Al(s)": [2.62, 2.62, 2.62, 2.62]}, "bader_charge_e": -0.06, "work_function_eV": {"clean": 4.22, "with_it": 4.27}, "largest_move_of_a_slab_atom_Å": 0.13, "wavenumbers_cm-1": "208 209 237", "structure_Å": "Al1 0.00 0.00 1.72; Al(s) -0.40 1.98 0.05; Al(s) -1.98 -0.39 0.05; Al(s) 0.40 -1.98 0.05; Al(s) 1.98 0.39 0.05"}, "run_times": ["a search for a fragment's poses with the learned potential PET-MAD (85 atoms): 90 s on 16 vCPUs (Intel Xeon).", "relaxations with a learned potential, and not DFT (85 atoms): 3 s on one shared H100.", "rev-vdW-DF2 relaxation of a slab, 2 runs (84 to 85 atoms): 53 to 80 s each on 16 vCPUs (Intel Xeon).", "rev-vdW-DF2 single point on a slab, with a search for lower electronic states, 3 runs (84 to 85 atoms): 33 to 238 s each on 16 vCPUs (AMD EPYC, Intel Xeon).", "r²SCAN+rVV10 single point on a slab, with a search for lower electronic states, 2 runs (84 to 85 atoms): 103 to 131 s each on 16 vCPUs (AMD EPYC).", "optB88-vdW single point on a slab, with a search for lower electronic states, 2 runs (84 to 85 atoms): 38 to 44 s each on 16 vCPUs (AMD EPYC, Intel Xeon).", "RPBE single point on a slab, with a search for lower electronic states, 2 runs (84 to 85 atoms): 25 to 68 s each on 16 vCPUs (AMD EPYC, Intel Xeon).", "rev-vdW-DF2 force constants of an adsorbate by finite differences in the DFT code (85 atoms): 120 s on 16 vCPUs (Intel Xeon)."]}